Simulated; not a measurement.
{"formula": "Rb4Fe2S5", "space_group": "P-1", "property": "band gap", "method": {"name": "HSE06, without phonons or spin–orbit coupling", "program": "dft", "known_error": "In our tests on 44 magnetic insulators of 3d metals, HSE06 missed the measured gap, mostly an edge of absorption, by 0.7 eV on average, and was usually too wide."}, "notes": ["HSE06 can open a false gap in a magnetic chalcogenide, pnictide or intermetallic compound of V, Cr, Fe, Co or Ni that is really a metal, or make a real gap far too wide: in one of our tests three times the measured one.", "Excitations within a partly filled d shell can absorb light far below this gap.", "Coordinates of k are in the reciprocal axes of the conventional cell.", "The remaining notes are on the crystal's structure and ground state.", "r²SCAN+rVV10 can choose the wrong magnetic order, or give one to a crystal that really has none."], "values": {"band_gap_eV": 2.53, "gap_type": "indirect", "valence_top_at": "zone-boundary point k = (0, 0, 0.5)", "conduction_bottom_at": "zone-boundary point k = (0.5, 0, 0.5)", "least_direct_gap_eV": 2.56, "least_direct_gap_at": "zone-boundary point k = (0, 0, 0.5)"}, "structure": {"cell": {"a": 7.27, "b": 8.558, "c": 10.34, "alpha": 77.73, "beta": 85.51, "gamma": 81}, "sites": [["Rb", "2i", 0.0492, 0.1101, 0.2538], ["Rb", "2i", 0.2188, 0.575, 0.3713], ["Rb", "2i", 0.4033, 0.7902, 0.9898], ["Rb", "2i", 0.4161, 0.8342, 0.5838], ["Fe", "2i", 0.0915, 0.4188, 0.9043], ["Fe", "2i", 0.2689, 0.2341, 0.7174], ["S", "2i", 0.0861, 0.1614, 0.9025], ["S", "2i", 0.1476, 0.1975, 0.5368], ["S", "2i", 0.2034, 0.4485, 0.0932], ["S", "2i", 0.2694, 0.5023, 0.7226], ["S", "2i", 0.4491, 0.909, 0.259]], "relaxed_in": "r²SCAN+rVV10", "starting_structure": "a calculated one from the Materials Project"}, "ground_state": {"method": "r²SCAN+rVV10", "program": "dft", "energy_above_hull_meV_per_atom": 0, "band_gap_eV": 1.29, "magnetic_order": "antiferromagnetic"}, "run_times": {"this_property": ["HSE06 single point with band energies (22 atoms, 12 k-points, bands at 6 k-points, spin-polarised): 93 s on 32 vCPUs (AMD EPYC)."]}}